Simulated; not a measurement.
{"formula": "BaIn3Bi2", "space_group": "C2/m", "property": "orbital make-up of the electronic states", "method": {"name": "r²SCAN+rVV10, with Löwdin's projections of the states", "program": "our DFT code", "known_error": "In our tests on 61 crystals, our DFT code and VASP agreed within 0.05 eV on a centre and 1 point on a share nine times in ten, but another choice of orbitals often changes a share by 10 to 60% of itself, and typically moves a centre by 0.1 eV, or by 0.3 for an early metal's d and 0.7 for a metal's p."}, "notes": ["Our DFT code projects the states on free atoms' orbitals, made orthogonal by Löwdin's method, and our own script averages over energy, so counts and shares are approximate.", "A shell's centre is the mean energy of the middle 80% of its filled states, over all its element's atoms, and its marks are the means around their 10% and 90% points. Its count includes its share of the bonds, so a formally empty shell has one too.", "Energies are from the Fermi level, and states are counted down to −17 eV. A shell may have gaps between its marks, so its centre is a mean and needn't be a level. Weight in a distant band can pull a mark far out, and the centre too.", "Densities of states are of both spins, and are converged to about 5%, except beside narrow peaks and in dips. Those at the Fermi level are averaged over about 0.1 eV, so beside a steep edge they take in its tail.", "The rest of the states lies in shells that aren't named, such as most elements' outer s, or in no orbital, as between the atoms. Most metals' empty p shells aren't projected on, so their neighbours' counts and shares take in part of that weight.", "The empty d shell of Ba is projected on for the shares, and not for the counts.", "The d shell of Ba is wide enough to take in part of the neighbours' states, so its weight at the Fermi level can be too high.", "These states are calculated without spin–orbit coupling, which would split Ba 5p, Bi 6p and In 5p."], "values": {"filled_shells": {"Ba 5p": {"electrons_per_atom": 6.0, "centre_eV": -14.13, "lower_mark_eV": -14.3, "upper_mark_eV": -13.8}, "In 5s": {"electrons_per_atom": 1.4, "centre_eV": -4.76, "lower_mark_eV": -8.0, "upper_mark_eV": -1.0}, "In 5p": {"electrons_per_atom": 1.8, "centre_eV": null, "lower_mark_eV": null, "upper_mark_eV": -0.7}, "Bi 6s": {"electrons_per_atom": 1.8, "centre_eV": -10.75, "lower_mark_eV": -11.7, "upper_mark_eV": -6.3}, "Bi 6p": {"electrons_per_atom": 3.6, "centre_eV": -2.36, "lower_mark_eV": -5.6, "upper_mark_eV": -0.6}}, "states_at_the_fermi_level_per_eV_per_atom": 0.49, "mean_states_per_eV_per_atom_in_ranges_from_the_fermi_level": {"−1.5 to 0 eV": 0.53, "−0.3 to 0 eV": 0.41, "0 to 0.3 eV": 0.5, "0 to 1.5 eV": 0.43}, "shares_at_the_fermi_level_percent": {"Bi 6p": 35, "In 5p": 27, "In 5s": 17, "Ba 5d": 16, "Bi 6s": 2, "the rest": 4}, "states_at_the_fermi_level_per_eV_per_atom_of_its_element": {"Ba 5d": 0.46, "In 5s": 0.16, "In 5p": 0.26, "Bi 6s": 0.029, "Bi 6p": 0.51}}, "structure": {"cell": {"a": 18.57, "b": 4.609, "c": 10.177, "beta": 117.2}, "sites": [["Ba", "4i", 0.1233, 0, 0.2279], ["In", "4i", 0.0536, 0, 0.6962], ["In", "4i", 0.2852, 0, 0.1154], ["In", "4i", 0.4266, 0, 0.5386], ["Bi", "4i", 0.2026, 0, 0.6498], ["Bi", "4i", 0.443, 0, 0.0911]], "relaxed_in": "r²SCAN+rVV10", "starting_structure": "a calculated one from the Alexandria database"}, "ground_state": {"method": "r²SCAN+rVV10", "program": "our DFT code", "energy_above_hull_meV_per_atom": 91, "magnetic_order": "none"}, "notes_on_the_results": {"notes": ["Part of In 5p lies far down, among the s bands, which pull its lower mark down to −10.2 eV, and can pull its centre too, which comes out at −3.47 eV, so neither is given as a value.", "Within 1.5 eV of the Fermi level the density of states, per eV and atom and averaged over about 0.1 eV, is highest (0.73) at +1.45 eV. Within 1.5 eV of the Fermi level it is lowest (0.23) at +0.65 eV.", "The remaining notes are on the crystal's structure and ground state.", "Another structure of this formula, one from Alexandria in space group C2/m too but with its atoms arranged differently, lies 30 meV per atom below the crystal."]}, "run_times": {"this_property": ["Our DFT code, r²SCAN+rVV10 single point with density of states, 2 runs (12 atoms, 256 k-points, 1,800-point k-mesh for the density of states): 2.0 to 3.0 min each on 16 vCPUs (Intel Xeon).", "Of these, the runs added for the analysis of the shells (methods run: r²SCAN+rVV10) used 32 vCPU-minutes.", "Of these, the runs added for the analysis of the Fermi level (methods run: r²SCAN+rVV10) used 48 vCPU-minutes.", "A calculation may also rest on runs that weren't added for it."]}}